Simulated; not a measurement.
{"formula": "C10H6Cl4CuI2N2", "space_group": "C2/m", "property": "Bader charges", "method": {"name": "r²SCAN+rVV10, with Bader's analysis of the density", "program": "our DFT code", "known_error": "In our tests on over 100 crystals, our DFT code's and VASP's mean charges of an element differed by 0.01 e in the median, and by about 0.3 e at most, in perchlorates, where our DFT code's match a calculation with all the electrons."}, "notes": ["Sites are numbered by element in the order of the structure's list, and are given only where an element's atoms differ by 0.05 e or more.", "A Bader charge is not an oxidation state: in a salt it's usually smaller, and in an alloy it also counts how the atoms share the space.", "Our own script averages the atoms' charges, and gives any maximum of the density on a bond between two like atoms of a non-metal or metalloid to those atoms.", "The values leave out spin–orbit coupling.", "The remaining notes are on the crystal's structure and ground state.", "r²SCAN binds monovalent Cu in halides too weakly against divalent Cu and the metal, by 0.3 to 0.5 eV for each Cu atom in our tests against measurement. So it makes the real CuCl, CuBr and CuI unstable, and halides with less Cu too stable.", "Without a U, the gap in r²SCAN+rVV10 of a compound with moments on an open d shell can be several times too narrow.", "r²SCAN+rVV10 can choose the wrong magnetic order, or give one to a crystal that really has none."], "structure": {"cell": {"a": 15.373, "b": 14.561, "c": 8.019, "beta": 119.75}, "sites": [["Cu", "4i", 0.1165, 0, 0.2235], ["C", "8j", 0.1227, 0.182, 0.3916], ["C", "8j", 0.1254, 0.19, 0.1074], ["C", "8j", 0.126, 0.2769, 0.41], ["C", "8j", 0.1314, 0.2849, 0.1182], ["C", "8j", 0.1305, 0.3294, 0.2709], ["N", "8j", 0.1204, 0.139, 0.2423], ["H", "8j", 0.1237, 0.1521, -0.0102], ["H", "8j", 0.127, 0.3084, 0.533], ["H", "8j", 0.1353, 0.4034, 0.2853], ["I", "8j", 0.1486, 0.3611, 0.9155], ["Cl", "4i", 0.0502, 0, 0.8501], ["Cl", "4i", 0.2875, 0, 0.3508], ["Cl", "8j", 0.1249, 0.1158, 0.5701]], "relaxed_in": "r²SCAN+rVV10", "starting_structure": "a measured one from the Crystallography Open Database"}, "values": {"mean_charges_e": {"Cu": 1.06, "C": 0.2, "N": -1.29, "H": 0.12, "I": 0.19, "Cl": -0.4}, "charges_of_unlike_sites_e": {"C1": 0.66, "C2": 0.54, "C3": 0.04, "C4": -0.24, "C5": 0.01, "Cl1": -0.62, "Cl2": -0.64, "Cl3": -0.18}, "mean_basin_volumes_Å3": {"Cu": 10.9, "C": 9.9, "N": 11.9, "H": 6.1, "I": 44.6, "Cl": 28.8}}, "ground_state": {"method": "r²SCAN+rVV10", "program": "our DFT code", "energy_above_hull_meV_per_atom": 292, "magnetic_order": "antiferromagnetic"}, "notes_on_the_results": {"notes": ["The basins leave out 4% of the cell, where the density is under 0.001 electrons per bohr³."]}, "run_times": {"this_property": ["Our DFT code, r²SCAN+rVV10 single point with Bader charges (50 atoms, 60 k-points, spin-polarised): 3.5 min on 16 vCPUs (Intel Xeon)."]}}